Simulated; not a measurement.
{"formula": "C12H10N6", "space_group": "P-1", "property": "refractive index and optical absorption", "method": {"name": "r²SCAN+rVV10 by independent particles, moved to HSE06's gap, without excitons, local fields, phonons or spin–orbit coupling", "program": "dft", "known_error": "In our tests on three crystals of molecules or rare-gas atoms the refractive index was 6 to 9% too high, partly because their relaxed cells are denser than the measured ones."}, "notes": ["Local fields, which are strong in a molecule or a molecular ion, would lower the index most along its bonds, and can halve the birefringence.", "The onsets rest on HSE06's gap, which is too narrow in such crystals, and leave out excitons, which lower a real edge and so take back much of that error, or reverse it. In our two tests, that gap lay 0.3 and 0.4 eV above the measured edge of absorption.", "Coordinates of k are in the reciprocal axes of the conventional cell."], "caution": "The crystal's structure or ground state is in some doubt; see the notes after the results.", "structure": {"cell": {"a": 8.055, "b": 8.182, "c": 8.782, "alpha": 102.57, "beta": 112.11, "gamma": 89.22}, "sites": [["C", "2i", 0.0095, 0.1183, 0.1814], ["C", "2i", 0.0394, 0.1317, 0.7372], ["C", "2i", 0.1022, 0.0207, 0.8412], ["C", "2i", 0.1351, 0.9005, 0.3854], ["C", "2i", 0.1807, 0.1393, 0.3057], ["C", "2i", 0.2115, 0.7891, 0.5008], ["C", "2i", 0.2382, 0.4786, 0.0656], ["C", "2i", 0.3313, 0.6823, 0.7779], ["C", "2i", 0.3409, 0.6471, 0.938], ["C", "2i", 0.3483, 0.567, 0.2257], ["C", "2i", 0.4542, 0.7454, 0.0936], ["C", "2i", 0.4581, 0.7036, 0.2394], ["H", "2i", 0.0355, 0.792, 0.8972], ["H", "2i", 0.12, 0.2427, 0.7502], ["H", "2i", 0.1324, 0.4957, 0.6403], ["H", "2i", 0.1496, 0.3716, 0.049], ["H", "2i", 0.2359, 0.0417, 0.9397], ["H", "2i", 0.2728, 0.2451, 0.3267], ["H", "2i", 0.349, 0.5302, 0.3373], ["H", "2i", 0.4468, 0.931, 0.6098], ["H", "2i", 0.4541, 0.2237, 0.6377], ["H", "2i", 0.4646, 0.148, 0.9021], ["N", "2i", 0.1159, 0.6671, 0.5049], ["N", "2i", 0.2162, 0.5788, 0.627], ["N", "2i", 0.2335, 0.5164, 0.9239], ["N", "2i", 0.2443, 0.0323, 0.4056], ["N", "2i", 0.3918, 0.8202, 0.6099], ["N", "2i", 0.4226, 0.8094, 0.7769]], "relaxed_in": "r²SCAN+rVV10", "starting_structure": "a measured one from the Crystallography Open Database"}, "values": {"refractive_index_at_long_wavelengths": 1.88, "electronic_permittivity": 3.55, "refractive_index_at_589_nm": 1.97, "refractive_index_at_589_nm_by_polarisation": {"at 42° from a": 1.6, "at 53° from a": 1.94, "at 39° from c": 2.31}, "birefringence_at_long_wavelengths": 0.579, "birefringence_at_589_nm": 0.705, "abbe_number": 11, "onset_of_direct_absorption_at_1_per_μm_eV": 2.94, "onset_above_band_gap_eV": 0.11, "onset_of_direct_absorption_at_10_per_μm_eV": 3.47, "direct_absorption_at_589_nm_per_μm": 0, "efficiency_of_an_ideal_solar_cell_0.5_μm_thick_by_direct_absorption_percent": 5.0}, "ground_state": {"method": "r²SCAN+rVV10", "program": "dft", "energy_above_hull_meV_per_atom": 268, "magnetic_order": "none"}, "notes_on_the_results": {"notes": ["Every transition is moved up by 0.88 eV, which makes the least direct gap 2.92 eV, as in HSE06. The band gap in HSE06 is 2.82 eV, and without phonons nothing is absorbed between the two.", "The transition across r²SCAN+rVV10's least direct gap, at the zone-boundary point k = (0, 0.5, −0.5), is weak: its Kane energy 2|p|²/m is 0.02 eV, as a mean over polarisations. That is summed over the 2 transitions within about 0.03 eV of the lowest. The first transition at that point whose mean Kane energy is 1 eV or more lies 1.35 eV higher.", "Some polarisation reaches 1 per μm at 2.92 eV, and at 3.98 eV all of them do, a spread of 1.06 eV. The first polarisation lies at 30° from b and the last at 52° from c, 89° apart.", "Up to 10 eV, the mean ε₂, smoothed by 0.1 eV, has 5 peaks, of which the lowest in energy and the most prominent are 1.9 at 3.8 eV, 3.6 at 4.4 eV, 3.8 at 6.7 eV and 1.2 at 8.9 eV.", "Sunlight (AM1.5G) offers 2.9 mA/cm² above the band gap of 2.82 eV, of which a film 500 nm thick on a mirror, with no reflection at its front, absorbs 2.2 by direct transitions. With only the radiative loss of a perfect absorber with that gap, a film's efficiency would be 5.0%.", "The remaining notes are on the crystal's structure and ground state.", "In our tests on crystals of molecules, so narrow a gap in r²SCAN+rVV10 was typically 25 to 40% narrower than HSE06's, which may itself be too narrow."]}, "run_times": {"this_property": ["HSE06 single point with band energies (56 atoms, 3×3×3 k-mesh, bands at 12 k-points): 49 s on 32 vCPUs (Intel Xeon).", "r²SCAN+rVV10 single point with independent-particle optics (56 atoms, 36 k-points, 18-point k-mesh for the optics, 218 bands, k·p interpolation between the k-points): 66 s on 16 vCPUs (Intel Xeon).", "r²SCAN+rVV10 single point with independent-particle optics (56 atoms, 36 k-points, 1 k-point for the optics, 72 empty bands): 40 s on 16 vCPUs (Intel Xeon).", "Together these used 54 vCPU-minutes."]}}